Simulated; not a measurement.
{"formula": "TmAu3", "space_group": "Pmmn", "property": "relaxed structure and ground state", "method": {"name": "BEEF-vdW", "program": "VASP 6.6.1", "in_general": "The crystal is relaxed with density functional theory in VASP, a plane-wave PAW code, using BEEF-vdW, a nonlocal van der Waals functional that was trained on molecules, solids and surfaces, with spin. DFT starts from a learned potential's guess (PET-MAD or PET-OMat) where that lies near the starting structure, and from the starting structure too where the guess goes far. A few collinear magnetic orders are tried wherever a moment survives, and the relaxation keeps the starting symmetry unless such an order lowers it. All this is at 0 K, for perfectly ordered crystals, without zero-point energy, spin–orbit coupling or a Hubbard U. VASP gives the energies, forces and stresses, and our own optimiser moves the atoms and the cell, with the stress corrected for the finite cutoff.", "caveats": ["Holding 4f in the core can leave false steps in formation energy against La and Lu, which keep it in the valence. We haven't measured them in BEEF-vdW. A frozen 4f shell overstates the lanthanides' contraction. In our r²SCAN tests against measured cells, insulators' volumes were typically 2% too large with Pr or Nd and 1 to 2% too small with Dy to Tm, against 0.5% too large with Y, La or Lu.", "Our PAW files hold the 4f electrons of Tm in the core, as those of a trivalent ion, so its 4f moments and levels are left out unless a method treats that shell by name."]}, "notes": ["Tm is calculated as trivalent, with its 4f electrons held in the core, so their moment and levels are left out.", "Holding 4f in the core can leave false steps in formation energy against La and Lu, which keep it in the valence. We haven't measured them in BEEF-vdW. A frozen 4f shell overstates the lanthanides' contraction. In our r²SCAN tests against measured cells, insulators' volumes were typically 2% too large with Pr or Nd and 1 to 2% too small with Dy to Tm, against 0.5% too large with Y, La or Lu."], "structure": {"origin_choice": 2, "cell": {"a": 5.053, "b": 6.199, "c": 5.175}, "sites": [["Tm", "2a", 0.25, 0.25, 0.1586], ["Au", "2b", 0.25, 0.75, 0.1637], ["Au", "4e", 0.25, 0.5037, 0.6652]], "relaxed_in": "BEEF-vdW", "starting_structure": "a calculated one from the Materials Project", "before_relaxation": {"space_group": "Pmmn", "origin_choice": 2, "cell": {"a": 4.958, "b": 6.078, "c": 5.097}, "sites": [["Tm", "2a", 0.25, 0.25, 0.1543], ["Au", "2b", 0.25, 0.75, 0.1644], ["Au", "4e", 0.25, 0.5051, 0.6612]]}}, "values": {"volume_Å3_per_atom": 20.26, "density_g_per_cm3": 15.57, "formation_energy_eV_per_atom": -0.706, "band_gap_eV": 0.0, "magnetic_order_without_4f_moments": "none"}, "notes_on_the_results": {"notes": ["Relaxed TmAu₃: space group Pmmn, 8 atoms in the primitive cell, 20.26 Å³ per atom, 15.57 g/cm³", "Neighbours: Tm has 12 Au at 3.00 to 3.10 Å [anticuboctahedron]. Au1 has 8 Au (2 at 3.00, 2 at 3.01 and 4 at 3.11 Å) and 4 Tm (2 at 3.03 and 2 at 3.10 Å) [anticuboctahedron]. Au2 has 8 Au at 3.00 to 3.15 Å and 4 Tm (1 at 3.00, 1 at 3.06 and 2 at 3.09 Å) [anticuboctahedron].", "Formation energy: −0.706 eV per atom, from hcp Tm (space group P6_3/mmc) and fcc Au (space group Fm-3m).", "Magnetism: no moments. No lower state came from starting with parallel spins. Tm's 4f moment is left out, since its 4f electrons are held in the core.", "Band gap (BEEF-vdW): none, so it is a metal. The density of states at the Fermi level, averaged over about 0.1 eV, is 0.36 per eV per atom."]}, "run_times": {"this_calculation": ["The learned potential PET-OMat, first guess at the structure, which DFT may not use (8 atoms): 9 s on 4 vCPUs (AMD EPYC).", "VASP, BEEF-vdW single point, 4 runs (8 atoms): from 63 s (36 k-points, spin-polarised, light settings) to 3.0 min (150 k-points, spin-polarised, light settings) on 16 vCPUs, summing to 7.7 min.", "The learned potential PET-OMat, finite-difference Hessian to precondition DFT's relaxation (8 atoms): 10 s on 4 vCPUs (AMD EPYC).", "VASP, BEEF-vdW relaxation (8 atoms, 120 k-points, 4 steps): 3.9 min on 16 vCPUs (AMD EPYC).", "VASP, BEEF-vdW single point with band energies (8 atoms, 256 k-points, bands at 148 k-points): 4.8 min on 16 vCPUs (AMD EPYC).", "Together these used 4.4 vCPU-hours."]}}